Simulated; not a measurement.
{"formula": "Co3MnO8", "space_group": "P6_3mc", "property": "magnetic ground state among collinear orders", "method": {"name": "r²SCAN+U (U = 2.3 eV on Co and 1.7 eV on Mn)", "program": "dft", "known_error": "On oxides and halides with a U in our tests, it told rightly whether a magnet has a net moment or is an antiferromagnet in 158 of 184, missed measured ordered moments by 0.3 μB on average, and gave an order to 10 of 11 that really have none. Its competing phases and elements may have used any of our builds. Put on one zero, their energies agreed within 0.13 meV per atom in nine of ten, but about one magnetic run in fifty ended in another state."}, "notes": ["The moments are spins alone, and a site's is that within a sphere whose radius is about 0.4 of its atom's shortest bond.", "A label such as O1 counts that element's sites, in the structure's order.", "In our tests on oxides, the gap in r²SCAN with a U missed measured ones by 0.5 eV on average, and was about as often too wide as too narrow."], "caution": "Some of these results are doubtful; see the notes after them.", "structure": {"cell": {"a": 5.559, "c": 8.557}, "sites": [["Co", "6c", 0.1673, 0.8327, 0], ["Mn", "2b", "1/3", "2/3", 0.2747], ["O", "2a", 0, 0, 0.1122], ["O", "2b", "1/3", "2/3", 0.8881], ["O", "6c", 0.1651, 0.8349, 0.3943], ["O", "6c", 0.4808, 0.5192, 0.1285]], "relaxed_in": "r²SCAN+U (U = 2.3 eV on Co and 1.7 eV on Mn)", "starting_structure": "a calculated one from the Materials Project"}, "values": {"magnetic_order": "antiferromagnetic", "kind_of_order_is_decided_in_this_method": true, "net_moment_μB_per_formula_unit": 0.0, "site_moments_μB": {"Co": [0.88, -0.88], "Mn": [2.63, -2.63], "O1": [0.16, -0.16], "O2": [0.13, -0.13], "O3": [0.13, -0.13], "O4": [0.06, -0.06]}, "list_of_orders": [{"order": "the ground state's order (spins opposed in none of the Co–Co pairs at 2.77 Å, none at 2.79 Å, none of the Co–Mn pairs at 2.84 Å and all at 3.39 Å)", "energy_meV_per_magnetic_atom": -28}, {"order": "spins opposed in 1/3 of the Co–Co pairs at 2.77 Å, 1/3 at 2.79 Å, 1/6 of the Co–Mn pairs at 2.84 Å and 5/6 at 3.39 Å", "energy_meV_per_magnetic_atom": -24}, {"order": "spins opposed in none of the Co–Co pairs at 2.77 Å, none at 2.79 Å, all of the Co–Mn pairs at 2.84 Å and all at 3.39 Å", "energy_meV_per_magnetic_atom": -23}, {"order": "parallel spins", "energy_meV_per_magnetic_atom": 0}]}, "ground_state": {"method": "r²SCAN+U", "program": "dft", "energy_above_hull_meV_per_atom": 153}, "notes_on_the_results": {"notes": ["By their coarse meshes of k-points, the list's energies can be several meV off.", "Spins are parallel out to 2.84 Å, and opposed in all of the Co–Mn pairs at 3.38 Å and in all of the Co–Co pairs at 4.57 Å. The spins form (001) layers 1.9 to 2.4 Å apart, two up and two down.", "This is the lowest state found from 37 collinear starts. The list's distances and energies, per Co or Mn atom, are from rougher runs with fewer k-points, on the structure relaxed from parallel spins. With the two compared states relaxed and with the full k-points, this state lies 29 meV per Co or Mn atom below parallel spins. Started afresh on this state's own structure, with no atom moved, parallel spins lie 31 meV per Co or Mn atom above it. The list leaves out further states, from −22 up.", "The electrons with a U may settle in several states, and this is the lowest that a search found in this cell."]}}